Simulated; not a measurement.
{"material": "V on BAs(110)", "family": "semiconductors under one contact", "design": {"semiconductor": "BAs", "face": "(110)", "contact": "V"}, "name": "V on BAs(110)", "semiconductor": "BAs", "semiconductor_face": "(110)", "contact": "V", "contact_structure": "bcc", "contact_space_group": "Im-3m", "spin": "none, so any magnetic order is left out", "terminating_element": null, "segregated_element": null, "method": "Periodic cells of alternating semiconductor and contact, each with two interfaces and its own orientation of the contact, which takes the strain. The learned potential PET-MAD chose each cell's endings and arrangement. Our DFT code then relaxed all but the semiconductor's middle in r²SCAN (PAW, 480 eV). A barrier joins r²SCAN's Fermi level to the bulk's HSE06 band edges through the electrostatic potential in that middle, with spin–orbit coupling in the valence edge. It and the interface energy are means of the cell's two interfaces. The interface energy is against the bulk semiconductor and the strained contact, whose strain energy is the learned potential's, at the chemical potentials given, which are in the middle of any range that is left free, and against the pure element for any added atoms. That with no reservoir has each cell at the potentials that favour it least, of those that the two crystals allow. A relaxation has settled once its forces are under 0.12 eV/Å and the next step promises under 0.03 eV, or once they are under 0.35 eV/Å and two steps have gained under 0.03 eV.", "check_against_measurements": {"summary": "The calculated electron barriers were compared with 84 published values, for cleanly laid metals and a few silicides on 16 semiconductors, and their difference between two semiconductors under one contact was 0.42 eV off (root mean square), or 0.38 eV without two partly finished cases. Diamond, SiC, GaN and ZnO were then set aside, as their barriers had been 0.6 to 1.2 eV off in separate checks of changing the contact, and on the other eleven it was 0.30 eV off, against 0.58 eV for predicting none, with barriers that were 0.16 eV too low on average, and nearly 0.4 eV on ZnS, ZnTe and CdTe. The difference between two contacts on one III–V crystal was worse than predicting none, and so was that between two nitrides or other such compounds on Si or Ge. On Ge, counting a later comparison, six of the seven contacts that were calculated under 0.35 eV measure 0.49 to 0.60. The ordered alloys, InAs, GaSb, AlSb, AlP, BP, BAs, BeTe, CdSe, the polar faces of CdS, compound contacts on any of these but Si and Ge, hole barriers, interface energies and the effect of changing the face are unchecked.", "properties": {"electron barrier": {"bar": "missed, with an error in a change of 0.42 eV, against a bar of 0.40 and 1.50 for predicting no change, once two partly finished cases are counted", "least_change_taken_as_resolved": "0.45 eV"}}, "failed": {"a barrier's change between two contacts on one III–V crystal": "an error in a change of 0.22 eV, against a bar of 0.40 and 0.17 for predicting no change", "a barrier's change between two nitrides or other such compounds on Si or Ge": "an error in a change of 0.36 eV, against a bar of 0.40 and 0.26 for predicting no change"}}, "notes": ["with one cell, the barrier is that of the arrangement found, and another search could give a different one", "arsenic's chemical potential is against its layers as r²SCAN relaxed them, which lie much further apart than in grey arsenic", "every interface is clean and at 0 K; the search lets the outer 3 to 4 Å of each crystal mix, which for a reactive metal can take up most or all of the contact, as that may be only 11 Å thick", "the search is short and can miss the lowest arrangement, and the barriers have no image lowering or band bending", "the k-mesh is shifted to leave out the zone's centre, so states at a band's very edge aren't sampled; a negative barrier means that the Fermi level lies in the band, and its size is rough", "VASP supplied the band edges' small steps from the k-mesh to the true extrema, and the spin–orbit shift"], "caution": "Some of these results are doubtful; see the notes after them.", "electron_barrier_eV": 1.08, "hole_barrier_eV": 0.68, "hse06_band_gap_eV": 1.76, "interface_energy_J_per_m2": 0.74, "interface_energy_with_no_reservoir_J_per_m2": 0.77, "values_are": "means over the cells", "cells_without_a_result": 0, "barrier_standard_error_eV": 0.15, "barrier_standard_error_is": "from the difference between a cell's two interfaces", "chemical_potentials_against_the_elements_eV": {"B": -0.1, "As": -0.1, "V": 0.0}, "cells": [{"contact_face": "(110)", "contact_strains_percent": [-1.7, -1.7], "area_angstrom2": 48.6, "formula": "As37B35V55", "electron_barrier_eV": 1.08, "hole_barrier_eV": 0.68, "interface_energy_J_per_m2": 0.74, "rough_electron_barriers_at_the_semiconductors_upper_and_lower_faces_from_the_field_in_its_middle_eV": [0.93, 1.23], "depth_of_the_deepest_atom_whose_bonding_differs_from_the_bulks_angstrom": 3.4, "k_mesh": [4, 4, 1], "largest_force_eV_per_angstrom": 0.097, "relaxation_settled": true, "thickest_mixed_layer_angstrom": 1.0, "contact_atoms": 55, "contact_atoms_over_3.6_angstrom_from_the_semiconductors": 35, "structure_from_the_learned_potential": {"lattice_angstrom": [[3.384, 4.786, 0.0], [-6.769, 4.786, 0.0], [-2.317, -1.202, 35.546]], "species": ["V", "V", "V", "V", "V", "V", "V", "V", "V", "V", "V", "V", "V", "V", "V", "V", "B", "B", "As", "As", "V", "As", "As", "As", "B", "B", "As", "B", "B", "As", "B", "As", "B", "As", "B", "As", "B", "As", "B", "As", "B", "As", "B", "As", "B", "As", "B", "As", "B", "As", "B", "As", "B", "As", "B", "As", "B", "As", "B", "As", "B", "As", "B", "As", "B", "As", "B", "As", "B", "As", "As", "B", "B", "As", "B", "As", "As", "B", "B", "B", "As", "As", "As", "B", "B", "As", "As", "As", "V", "V", "V", "V", "V", "V", "B", "V", "V", "V", "V", "V", "V", "V", "V", "V", "V", "V", "V", "V", "V", "V", "V", "V", "V", "V", "V", "V", "V", "V", "V", "V", "V", "V", "V", "V", "V", "V", "V"], "cartesian_positions_angstrom": [[-3.724, 3.876, -12.721], [-0.347, 1.441, -12.677], [-2.909, 8.614, -12.661], [1.324, 3.814, -12.657], [-2.057, 6.24, -12.658], [-1.188, 3.875, -12.658], [0.506, 6.217, -12.642], [-4.605, 6.255, -12.615], [-1.181, 7.487, -10.621], [2.261, 4.904, -10.601], [-2.058, 2.676, -10.561], [-2.903, 5.14, -10.528], [-5.401, 4.957, -10.484], [0.409, 2.67, -10.437], [-0.29, 5.065, -10.366], [-3.752, 7.479, -10.308], [-3.567, 3.744, -9.118], [-3.356, 9.547, -8.608], [-1.757, 6.286, -8.607], [-1.695, 1.252, -8.54], [-1.525, 3.839, -8.517], [-5.187, 6.285, -8.504], [-3.414, 3.568, -6.819], [-3.371, 8.437, -6.811], [-1.723, 7.193, -6.754], [-1.72, 2.343, -6.736], [0.036, 3.615, -6.695], [1.719, 2.434, -6.695], [-3.384, 4.793, -5.093], [-1.699, 5.98, -5.085], [0.012, 0.013, -5.082], [-5.062, 5.984, -5.062], [-0.011, 4.791, -5.038], [-1.692, 1.177, -5.057], [-1.692, 7.18, -3.384], [-3.384, 3.59, -3.384], [-5.077, 7.18, -3.384], [-3.384, 8.376, -3.384], [-1.692, 2.393, -3.384], [0.0, 3.59, -3.384], [-3.384, 4.786, -1.692], [-1.692, 5.983, -1.692], [-6.769, 4.786, -1.692], [-5.077, 5.983, -1.692], [0.0, 4.786, -1.692], [-1.692, 1.197, -1.692], [-1.692, 7.18, 0.0], [-3.384, 3.59, 0.0], [1.692, 2.393, 0.0], [-3.384, 8.376, 0.0], [-1.692, 2.393, 0.0], [0.0, 3.59, 0.0], [-3.384, 4.786, 1.692], [-1.692, 5.983, 1.692], [0.0, 0.0, 1.692], [-5.077, 5.983, 1.692], [0.0, 4.786, 1.692], [1.692, 5.983, 1.692], [-1.692, 7.18, 3.384], [-3.384, 3.59, 3.384], [-5.077, 7.18, 3.384], [-3.384, 8.376, 3.384], [-1.692, 2.393, 3.384], [0.0, 3.59, 3.384], [-3.382, 4.792, 5.083], [-1.684, 5.984, 5.082], [0.002, -0.002, 5.062], [-5.079, 5.983, 5.079], [-0.01, 4.777, 5.082], [-1.702, 1.187, 5.069], [-3.367, 8.353, 6.723], [-1.712, 2.402, 6.752], [1.677, 2.406, 6.762], [-0.024, 3.57, 6.773], [-1.67, 7.186, 6.77], [-3.389, 3.621, 6.792], [1.687, 5.869, 8.331], [-6.746, 4.759, 8.371], [-3.394, 4.882, 8.459], [-0.025, 4.746, 8.459], [-5.116, 6.056, 8.49], [-1.656, 6.038, 8.509], [-3.367, 8.347, 10.098], [-1.715, 7.114, 10.296], [-5.077, 7.134, 10.322], [-3.477, 4.051, 10.332], [0.042, 3.858, 10.419], [-1.698, 1.494, 10.771], [-3.458, 6.212, 11.854], [-0.517, 6.102, 11.944], [0.45, 1.6, 12.027], [1.988, 4.126, 12.04], [-1.838, 3.587, 12.063], [-5.171, 3.826, 12.029], [-1.76, 1.444, 12.891], [-2.675, 7.433, 13.984], [-4.339, 5.051, 14.022], [-3.439, 2.612, 14.06], [-0.172, 0.251, 14.114], [-1.832, 5.073, 14.116], [1.557, 2.605, 14.124], [0.62, 4.954, 14.245], [-0.919, 2.657, 14.384], [-1.001, 6.238, 16.295], [-0.145, 3.84, 16.432], [2.406, 3.816, 16.3], [-3.516, 6.223, 16.257], [-2.695, 3.826, 16.305], [-1.844, 1.422, 16.41], [0.721, 1.412, 16.323], [-5.216, 3.822, 16.254], [-1.854, 5.039, 18.514], [-0.989, 2.632, 18.536], [1.569, 2.62, 18.514], [-4.374, 5.022, 18.484], [-3.542, 2.64, 18.505], [0.701, 5.027, 18.536], [-0.13, 0.228, 18.508], [-2.68, 7.419, 18.487], [-2.682, 3.836, 20.694], [-1.834, 1.443, 20.708], [0.704, 1.434, 20.696], [-5.216, 3.839, 20.685], [-0.992, 6.232, 20.695], [-0.138, 3.829, 20.706], [2.406, 3.831, 20.698], [-3.529, 6.222, 20.687]]}, "structure_relaxed_in_r2scan": {"lattice_angstrom": [[3.384, 4.786, 0.0], [-6.769, 4.786, 0.0], [-2.298, -1.179, 35.496]], "species": ["V", "V", "V", "V", "V", "V", "V", "V", "V", "V", "V", "V", "V", "V", "V", "V", "B", "B", "As", "As", "V", "As", "As", "As", "B", "B", "As", "B", "B", "As", "B", "As", "B", "As", "B", "As", "B", "As", "B", "As", "B", "As", "B", "As", "B", "As", "B", "As", "B", "As", "B", "As", "B", "As", "B", "As", "B", "As", "B", "As", "B", "As", "B", "As", "B", "As", "B", "As", "B", "As", "As", "B", "B", "As", "B", "As", "As", "B", "B", "B", "As", "As", "As", "B", "B", "As", "As", "As", "V", "V", "V", "V", "V", "V", "B", "V", "V", "V", "V", "V", "V", "V", "V", "V", "V", "V", "V", "V", "V", "V", "V", "V", "V", "V", "V", "V", "V", "V", "V", "V", "V", "V", "V", "V", "V", "V", "V"], "cartesian_positions_angstrom": [[-3.719, 3.878, -12.702], [-0.34, 1.381, -12.649], [-2.926, 8.567, -12.646], [1.321, 3.745, -12.618], [-2.065, 6.238, -12.659], [-1.178, 3.864, -12.666], [0.523, 6.214, -12.582], [-4.633, 6.196, -12.628], [-1.163, 7.441, -10.643], [2.233, 4.884, -10.582], [-2.039, 2.704, -10.56], [-2.924, 5.161, -10.487], [-5.367, 4.859, -10.468], [0.419, 2.678, -10.434], [-0.295, 5.044, -10.387], [-3.769, 7.474, -10.338], [-3.608, 3.74, -9.104], [-3.354, 9.548, -8.602], [-1.726, 6.272, -8.593], [-1.662, 1.259, -8.527], [-1.565, 3.83, -8.544], [-5.136, 6.262, -8.52], [-3.412, 3.566, -6.794], [-3.37, 8.437, -6.807], [-1.724, 7.196, -6.754], [-1.702, 2.359, -6.714], [0.035, 3.611, -6.716], [1.714, 2.431, -6.701], [-3.384, 4.791, -5.084], [-1.7, 5.981, -5.081], [0.009, 0.014, -5.081], [-5.06, 5.986, -5.066], [-0.01, 4.789, -5.044], [-1.696, 1.178, -5.053], [-1.692, 7.18, -3.384], [-3.384, 3.59, -3.384], [-5.077, 7.18, -3.384], [-3.384, 8.376, -3.384], [-1.692, 2.393, -3.384], [0.0, 3.59, -3.384], [-3.384, 4.786, -1.692], [-1.692, 5.983, -1.692], [-6.769, 4.786, -1.692], [-5.077, 5.983, -1.692], [0.0, 4.786, -1.692], [-1.692, 1.197, -1.692], [-1.692, 7.18, 0.0], [-3.384, 3.59, 0.0], [1.692, 2.393, 0.0], [-3.384, 8.376, 0.0], [-1.692, 2.393, 0.0], [0.0, 3.59, 0.0], [-3.384, 4.786, 1.692], [-1.692, 5.983, 1.692], [0.0, 0.0, 1.692], [-5.077, 5.983, 1.692], [0.0, 4.786, 1.692], [1.692, 5.983, 1.692], [-1.692, 7.18, 3.384], [-3.384, 3.59, 3.384], [-5.077, 7.18, 3.384], [-3.384, 8.376, 3.384], [-1.692, 2.393, 3.384], [0.0, 3.59, 3.384], [-3.384, 4.793, 5.08], [-1.685, 5.988, 5.081], [-0.002, -0.0, 5.064], [-5.081, 5.986, 5.076], [-0.014, 4.778, 5.082], [-1.705, 1.19, 5.073], [-3.371, 8.357, 6.728], [-1.718, 2.403, 6.755], [1.673, 2.41, 6.757], [-0.029, 3.57, 6.774], [-1.67, 7.188, 6.772], [-3.389, 3.627, 6.792], [1.676, 5.867, 8.347], [-6.753, 4.766, 8.375], [-3.399, 4.892, 8.46], [-0.033, 4.73, 8.47], [-5.121, 6.056, 8.476], [-1.657, 6.035, 8.507], [-3.365, 8.357, 10.082], [-1.684, 7.146, 10.28], [-5.055, 7.114, 10.312], [-3.486, 4.01, 10.307], [0.022, 3.866, 10.443], [-1.754, 1.486, 10.777], [-3.499, 6.162, 11.89], [-0.568, 6.05, 12.021], [0.462, 1.596, 11.986], [1.977, 4.121, 12.029], [-1.865, 3.568, 12.057], [-5.192, 3.812, 12.046], [-1.756, 1.433, 12.902], [-2.661, 7.433, 14.002], [-4.326, 5.038, 13.954], [-3.418, 2.606, 14.058], [-0.162, 0.234, 14.092], [-1.831, 5.096, 14.123], [1.58, 2.582, 14.09], [0.621, 4.935, 14.252], [-0.874, 2.667, 14.382], [-0.989, 6.299, 16.278], [-0.134, 3.833, 16.428], [2.445, 3.786, 16.271], [-3.498, 6.233, 16.19], [-2.692, 3.848, 16.276], [-1.817, 1.408, 16.436], [0.746, 1.352, 16.266], [-5.21, 3.83, 16.185], [-1.855, 5.064, 18.486], [-0.972, 2.61, 18.506], [1.603, 2.566, 18.465], [-4.359, 5.033, 18.452], [-3.531, 2.681, 18.475], [0.711, 5.009, 18.461], [-0.114, 0.198, 18.48], [-2.658, 7.426, 18.46], [-2.663, 3.844, 20.702], [-1.83, 1.397, 20.687], [0.701, 1.433, 20.682], [-5.2, 3.858, 20.684], [-0.974, 6.252, 20.676], [-0.122, 3.802, 20.673], [2.402, 3.784, 20.658], [-3.491, 6.236, 20.682]]}}], "notes_on_the_results": {"notes": ["in cell 1 the two interfaces together are rich in the semiconductor's anions, as the search could choose among a face's endings and add atoms; a real contact with fewer to draw on could have another barrier"]}, "run_times": ["structure search with the learned potential PET-MAD (127 atoms): 547 s on 16 vCPUs (AMD EPYC).", "r²SCAN relaxation in our DFT code (127 atoms): 172 s on 16 vCPUs (AMD EPYC).", "r²SCAN single point in our DFT code (127 atoms): 1,034 s on 16 vCPUs (AMD EPYC)."]}